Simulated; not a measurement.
{"formula": "Sr2YPd4Ga3", "space_group": "P-4m2", "property": "relaxed structure and formation energy", "method": {"name": "r²SCAN", "program": "dft", "known_error": "On alloys and other crystals with few anions or none in our tests, it missed measured formation enthalpies by 0.05 eV per atom and volumes by 1.5% on average. Its competing phases and elements may have used any of our builds. Put on one zero, their energies agreed within 0.13 meV per atom in nine of ten, but about one magnetic run in fifty ended in another state."}, "notes": ["A learned potential took the relaxation's first steps, and DFT finished it. No distortion of lower symmetry was looked for, except any that an order of spins or orbitals brings, so the crystal may be unstable against one.", "The hull is built from a list of measured and predicted phases of these elements, in the same method. Most of those were relaxed by a learned potential and then loosely by DFT, which in a few left the potential's cell as it was.", "In our tests the cohesive energies of 22 transition metals missed by 0.4 eV per atom on average, and a compound carries its elements' errors in proportion.", "The states at the Fermi level are averaged over about 0.1 eV.", "A label such as Pd1 counts that element's sites, in the structure's order.", "Our list of phases has no other structure of this formula, so none was compared."], "structure": {"cell": {"a": 4.395, "c": 11.117}, "sites": [["Sr", "2g", 0, 0.5, 0.2732], ["Y", "1a", 0, 0, 0], ["Pd", "1c", 0.5, 0.5, 0.5], ["Pd", "1d", 0, 0, 0.5], ["Pd", "2g", 0, 0.5, 0.8442], ["Ga", "1b", 0.5, 0.5, 0], ["Ga", "2g", 0, 0.5, 0.614]], "relaxed_in": "r²SCAN", "before_relaxation": {"source": "a calculated one from the Alexandria database", "space_group": "P-4m2", "cell": {"a": 4.423, "c": 11.233}, "sites": [["Sr", "2g", 0, 0.5, 0.272], ["Y", "1a", 0, 0, 0], ["Pd", "1c", 0.5, 0.5, 0.5], ["Pd", "1d", 0, 0, 0.5], ["Pd", "2g", 0, 0.5, 0.8447], ["Ga", "1b", 0.5, 0.5, 0], ["Ga", "2g", 0, 0.5, 0.6159]]}}, "values": {"formation_energy_eV_per_atom": -0.756, "energy_above_hull_meV_per_atom": 57, "cohesive_energy_eV_per_atom": 4.02, "band_gap_eV": 0.0, "states_at_fermi_level_per_eV_per_atom": 0.58, "unenhanced_sommerfeld_coefficient_mJ_per_K2_per_mol_of_atoms": 1.38, "density_g_per_cm3": 6.95, "volume_Å3_per_atom": 21.47, "magnetic_order": "none", "dimensions_of_bonding": 3, "is_polar": false, "nearest_neighbours_Å": {"Pd–Ga": 2.54, "Y–Pd": 2.8, "Sr–Pd": 3.34}, "neighbours": {"Sr": "8 Pd (4 at 3.34 and 4 at 3.37 Å), 7 Ga (4 at 3.35, 2 at 3.75 and 1 at 3.79 Å) and 2 Y at 3.75 Å", "Y": "4 Pd at 2.80 Å, 4 Ga at 3.11 Å and 4 Sr at 3.75 Å [distorted cuboctahedron]", "Pd1 and Pd2": "4 Ga at 2.54 Å, 4 Pd at 3.11 Å and 4 Sr at 3.34 Å [distorted cuboctahedron]", "Pd3": "3 Ga (1 at 2.56 and 2 at 2.80 Å), 2 Y at 2.80 Å and 4 Sr at 3.37 Å", "Ga1": "4 Pd at 2.80 Å, 4 Y at 3.11 Å and 4 Sr at 3.75 Å [distorted cuboctahedron]", "Ga2": "5 Pd (4 at 2.54 and 1 at 2.56 Å) and 4 Sr at 3.35 Å"}, "lowest_mixture_of_other_formulas": [{"formula": "Sr3Pd3Ga2", "space_group": "Pnma", "share_of_atoms": 0.4, "formation_energy_eV_per_atom": -0.717, "structure_is_from": "Alexandria"}, {"formula": "SrPd3Ga2", "space_group": "P6/mmm", "share_of_atoms": 0.3, "formation_energy_eV_per_atom": -0.812, "structure_is_from": "OQMD"}, {"formula": "YPdGa", "space_group": "Pnma", "share_of_atoms": 0.3, "formation_energy_eV_per_atom": -0.944, "structure_is_from": "the Materials Project"}], "energy_above_that_mixture_meV_per_atom": 57}, "notes_on_the_results": {"notes": ["The formation energy is relative to fcc Sr (ferromagnetic in r²SCAN, unlike the real metal; the moments lower that metal by about 8 meV per Sr atom), hcp Y (ferromagnetic in r²SCAN, unlike the real metal; the moments lower that metal by about 40 meV per Y atom), fcc Pd (ferromagnetic in r²SCAN, unlike the real metal; the moments lower that metal by about 10 meV per Pd atom) and α-Ga.", "No lower state came from starting with parallel spins."]}, "run_times": {"relaxation_and_ground_state": ["The learned potential PET-MAD, first guess at the structure, which DFT may not use (10 atoms): 14 s on 4 vCPUs (AMD EPYC).", "r²SCAN single point, 5 runs (10 atoms): from 15 s (144 k-points, light settings) to 32 s (144 k-points, spin-polarised, light settings) on 4 vCPUs (AMD EPYC), summing to 2.1 min.", "r²SCAN relaxation (10 atoms, 196 k-points, 6 steps): 12 s on 16 vCPUs (AMD EPYC).", "r²SCAN single point with band energies (10 atoms, 200 k-points, bands at 121 k-points): 17 s on 16 vCPUs (AMD EPYC).", "Together these used 17 vCPU-minutes."]}}